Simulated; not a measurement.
{"formula": "ErCu3Fe4O12", "space_group": "Im-3", "property": "lattice thermal conductivity", "of": {"temperature_K": 300}, "method": {"name": "the phonons' Boltzmann equation with three-phonon, four-phonon and isotope scattering but none by spins, and wave-like tunnelling between branches, on forces from r²SCAN+U", "program": "Our DFT code, phono3py 4.13 and FourPhonon 1.3, with our own scripts for the force constants", "known_error": "In our test of r²SCAN near 300 K on 7 crystals with such strongly damped phonons, it was typically a factor of 1.4 from the measured value, and mostly too low. None of those was a metal or a magnet, or held hydrogen."}, "notes": ["The conductivity is a mean over directions, for the perfect lattice as it is at 0 K, whether or not that survives to this temperature.", "The force constants were fitted to the forces in 26 randomly displaced supercells, with Born charges found by perturbation theory in our DFT code with PBEsol+U, on the crystal as relaxed in that, with a U of 3.5 eV on Fe.", "The forces are those of the antiferromagnetic state that was calculated, at 0 K. Heat that the spins carry is left out, and so is their scattering of phonons. That scattering would lower the lattice's part, above all where the spins are disordered. In our test at 300 K, MnF₂, MnO and MnTe, and NiO and Fe₂O₃ with a U, came out at 0.7 to 1.4 times their measured conductivities, but Cr₂O₃ at 3.4 times.", "The strongest bonds set the cubic forces' share, which says little of a loosely held atom.", "The carriers' medians are weighted by the heat that each mode carries, and that of the free path needn't be the product of the other two. These medians follow whichever modes still carry the heat, so more scattering can raise them.", "Branches are counted from the lowest at each wavevector.", "The phonons' mesh has 343 wavevectors, and a listed mode's share of the heat is that of all its equivalent wavevectors together. The modes nearest Γ also stand for the longer waves that the mesh misses, so their shares, and those of the lowest frequencies, depend on the mesh.", "Tunnelling between branches is in the conductivity, and is left out of the shares of the heat and of the medians.", "The 4f levels of Er, which scatter phonons and hold heat in a real crystal, are left out.", "The heat capacity and the diffusivity too are the vibrations' alone.", "Wavevectors q are in the reciprocal axes of the conventional cell.", "Our tests of these vibrations against measurement had no crystal with a partly filled 4f shell in the core.", "The remaining notes are on the crystal's structure and ground state.", "The measured crystal that matches it was made under high pressure, and may be only metastable at normal pressure.", "Er is calculated as trivalent, with its 4f electrons held in the core, so their moment and levels are left out. Its PAW file is pslibrary's, regenerated with an added f projector that was set by agreement with VASP.", "r²SCAN binds monovalent Cu in oxides too weakly against divalent Cu and the metal, by about 0.1 eV for each Cu atom in our test against measurement. So it makes Cu₂O unstable against CuO and Cu, though the real one is stable.", "In our tests on oxides, the gap in r²SCAN with a U missed measured ones by 0.5 eV on average, and was about as often too wide as too narrow.", "r²SCAN+U can choose the wrong magnetic order, or give one to a crystal that really has none."], "caution": "Some of these results are doubtful; see the notes after them.", "values": {"conductivity_W_per_m_K": 1.8, "isotopically_pure_conductivity_W_per_m_K": 1.9, "conductivity_in_100_nm_grains_W_per_m_K": 1.8, "frequency_below_which_heat_is_carried_in_100_nm_grains_cm-1": {"50%": 166, "90%": 530}, "percent_of_heat_by_the_lowest_three_branches_in_100_nm_grains": 8, "lattice_thermal_diffusivity_mm2_per_s": 0.57, "isochoric_heat_capacity_MJ_per_m3_K": 3.19, "heat_carriers": {"median_free_path_nm": 1.5, "median_speed_km_per_s": 2.2, "median_lifetime_ps": 0.7, "percent_of_heat_capacity_that_carries_half_the_heat": 6.0}, "frequency_below_which_heat_is_carried_cm-1": {"50%": 165, "90%": 529}, "percent_of_heat_by_frequency_cm-1": {"0 to 100": 30, "100 to 200": 28, "200 to 300": 21, "300 to 400": 5, "400 to 500": 3, "500 to 600": 10, "over 600": 2}, "percent_of_heat_by_branch": {"1": 3, "2": 3, "3": 1, "4": 12, "5": 12, "6": 12, "7 to 60": 56}, "modes_that_carry_the_most_heat": [{"branch": 6, "at": "q = (1/7, 1/7, 0)", "equivalent_wavevectors": 12, "frequency_cm-1": 75, "speed_km_per_s": 6.0, "lifetime_ps": 1.2, "percent_of_heat": 4.7}, {"branch": 6, "at": "q = (2/7, 1/7, 1/7)", "equivalent_wavevectors": 24, "frequency_cm-1": 120, "speed_km_per_s": 6.5, "lifetime_ps": 0.5, "percent_of_heat": 3.4}, {"branch": 5, "at": "q = (2/7, 1/7, 1/7)", "equivalent_wavevectors": 24, "frequency_cm-1": 71, "speed_km_per_s": 3.3, "lifetime_ps": 1.4, "percent_of_heat": 2.6}, {"branch": 4, "at": "q = (2/7, 1/7, 1/7)", "equivalent_wavevectors": 24, "frequency_cm-1": 69, "speed_km_per_s": 3.5, "lifetime_ps": 1.0, "percent_of_heat": 2.0}, {"branch": 15, "at": "q = (3/7, 3/7, 2/7)", "equivalent_wavevectors": 24, "frequency_cm-1": 205, "speed_km_per_s": 3.4, "lifetime_ps": 1.2, "percent_of_heat": 1.8}, {"branch": 4, "at": "q = (3/7, 0, 1/7)", "equivalent_wavevectors": 12, "frequency_cm-1": 85, "speed_km_per_s": 3.7, "lifetime_ps": 1.8, "percent_of_heat": 1.7}, {"branch": 4, "at": "q = (3/7, 1/7, 0)", "equivalent_wavevectors": 12, "frequency_cm-1": 83, "speed_km_per_s": 3.4, "lifetime_ps": 2.0, "percent_of_heat": 1.6}, {"branch": 4, "at": "q = (2/7, 2/7, 0)", "equivalent_wavevectors": 12, "frequency_cm-1": 76, "speed_km_per_s": 3.6, "lifetime_ps": 1.6, "percent_of_heat": 1.6}], "heat_capacity_weighted_anharmonic_linewidth_percent_of_frequency": 5.2, "cubic_forces_at_classical_thermal_displacements_percent_of_harmonic": 14, "four_phonon_percent_of_heat_carrying_phonons_scattering": 13, "tunnelling_percent_of_conductivity": 35}, "structure": {"cell": {"a": 7.353}, "sites": [["Er", "2a", 0, 0, 0], ["Cu", "6b", 0, 0.5, 0.5], ["Fe", "8c", 0.25, 0.25, 0.25], ["O", "24g", 0, 0.1643, 0.3075]], "relaxed_in": "r²SCAN+U (U = 2.5 eV on Fe)", "starting_structure": "a measured one from the Crystallography Open Database"}, "ground_state": {"method": "r²SCAN+U", "program": "our DFT code", "energy_above_hull_meV_per_atom": 33, "magnetic_order_without_4f_moments": "antiferromagnetic"}, "notes_on_the_results": {"notes": ["The conductivity would be 11% higher without four-phonon scattering, and unchanged in the relaxation-time approximation.", "Our own correction for the longest sound waves, which phono3py's mesh samples poorly, gives 3% of the conductivity.", "The grains' walls are taken to scatter every phonon. The conductivity in grains includes 0.63 W/(m K) of tunnelling, which was calculated again with the walls' scattering added to the modes' widths.", "Tunnelling isn't calculated again for the mean values without four-phonon scattering and with one isotope of each element, but is held at 0.63 W/(m K).", "By the fitted force constants, the lowest optical mode at Γ is 38 cm⁻¹, with 67% of its kinetic energy on Er, 12% on Fe, 12% on O and 10% on Cu; and the lowest mode of the waves that double the cell, at N, is 44 cm⁻¹, moving the atoms mostly across the wavevector, with 91% of its kinetic energy on Er. Under 40 cm⁻¹ the fit can be off by tens of cm⁻¹, and can hide a weak instability. A mode can be low because its atoms are heavy, so these shares needn't show which atom is held most loosely.", "At 300 K its phonons are strongly damped. Heat then also shifts their frequencies, which is left out, and can change the value by a third or more.", "A separate calculation of its harmonic spectrum, by frozen waves, found no imaginary mode at its own wavevectors."]}, "run_times": {"this_property": ["Drawing of randomly displaced supercells: 2 s on 4 vCPUs (AMD EPYC).", "Our DFT code, r²SCAN+U single point, 30 runs (spin-polarised): from 57 s (160 atoms, 4 k-points) to 6.6 min (200 atoms, 12 k-points) on 16 vCPUs, summing to 67 min.", "Our DFT code, PBEsol+U single point (40 atoms, 3×3×3 k-mesh, spin-polarised): 23 s on 4 vCPUs (AMD EPYC).", "Our DFT code, PBEsol+U single point, 2 runs (40 atoms, spin-polarised): 15 s (5×5×5 k-mesh) and 19 s (128 k-points) on 16 vCPUs (AMD EPYC).", "Our DFT code, PBEsol+U relaxation (40 atoms, 54 k-points, spin-polarised, 6 steps): 62 s on 16 vCPUs (AMD EPYC).", "Our DFT code, PBEsol+U single point with band energies, 2 runs (40 atoms, 5×5×5 k-mesh, spin-polarised): 27 s (bands at 19 k-points) and 38 s (bands at 37 k-points) on 16 vCPUs (AMD EPYC).", "Our DFT code, PBEsol+U DFPT permittivity and Born charges with their ground state (40 atoms, 5×5×5 k-mesh, 8×8×8 k-mesh for the field's response in a reduced basis, spin-polarised): 6.3 min on 32 vCPUs (AMD EPYC).", "phono3py and FourPhonon, phonon Boltzmann transport with three-phonon scattering and randomly sampled four-phonon processes, after a fit of force constants to given forces (20 atoms, 343 three-phonon q-points): 2.5 min on 16 vCPUs (AMD EPYC).", "Together these used 23 vCPU-hours."]}}